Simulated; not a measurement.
{"formula": "ScRhAu2", "space_group": "I-4m2", "property": "electric field gradients and quadrupole couplings", "method": {"name": "r²SCAN", "program": "dft", "known_error": "These runs use's own PAW data, which differ from the ground state's."}, "notes": ["The gradients are for atoms at rest. Vzz is the tensor's principal value of largest size. A coupling is the size of eQVzz/h, for the isotope's tabulated quadrupole moment Q (Stone, IAEA, INDC(NDS)-0833, 2021). A site's number counts its element's sites in the structure's order.", "Spin–orbit coupling is left out, which can move the gradients at and beside Au. In our tests it moved some heavy elements' by next to nothing, and Bi's in Bi₂Se₃ by over half."], "caution": "Some of these results are doubtful; see the notes after them.", "structure": {"cell": {"a": 4.076, "c": 8.055}, "sites": [["Sc", "2a", 0, 0, 0], ["Rh", "2c", 0, 0.5, 0.25], ["Au", "2b", 0, 0, 0.5], ["Au", "2d", 0, 0.5, 0.75]], "relaxed_in": "r²SCAN", "starting_structure": "a calculated one from the Alexandria database"}, "values": {"sites": {"Sc": {"Vzz_1e21_V_per_m2": -1.57, "asymmetry": 0.0, "isotope": "45Sc", "quadrupole_coupling_size_MHz": 8.33, "highest_NQR_line_MHz": 1.79}, "Rh": {"Vzz_1e21_V_per_m2": 6.61, "asymmetry": 0.0}, "Au1": {"Vzz_1e21_V_per_m2": -24.2, "asymmetry": 0.0, "Vzz_axis": "along c", "isotope": "197Au", "quadrupole_coupling_size_MHz": 320, "highest_NQR_line_MHz": 160}, "Au2": {"Vzz_1e21_V_per_m2": 19.4, "asymmetry": 0.0, "Vzz_axis": "along c", "isotope": "197Au", "quadrupole_coupling_size_MHz": 257, "highest_NQR_line_MHz": 128}}}, "ground_state": {"method": "r²SCAN", "program": "dft", "energy_above_hull_meV_per_atom": 55, "magnetic_order": "none"}, "notes_on_the_results": {"notes": ["By Löwdin's projections in the DFT code, Au1's d orbitals hold 9.66 electrons, and dxy + dx²−y² − (dxz + dyz)/2 − dz² is −0.03, with z along the axis of Vzz; Au2's d orbitals hold 9.62 electrons, and dxy + dx²−y² − (dxz + dyz)/2 − dz² is 0.00, with z along the axis of Vzz. These counts move charge from anions to cations, so they compare only between sites with like neighbours, and to about 0.03 electron. A positive imbalance makes Vzz more positive, but uneven p orbitals, which aren't counted, often outweigh it.", "The gradient at Au1 and Au2 is less sure than the known error says. Those of linear gold(I) were 11 to 38% too small, and those of square-planar gold(III) up to 1.9 mm/s off, most of all where the measured one is near zero.", "At Sc and Rh, a coarser mesh of k-points may change the gradient by up to a quarter, or by 0.04 × 10²¹ V/m² where it is small.", "The remaining notes are on the crystal's structure and ground state.", "The crystal lies 55 meV per atom above another structure of this formula, one from OQMD in space group P4/mmm."]}, "run_times": {"this_property": ["r²SCAN single point with electric field gradients (4 atoms, 16,000 k-points): 2.5 min on 4 vCPUs (Intel Xeon).", "r²SCAN single point with electric field gradients on a coarser k-mesh as a check (4 atoms, 5,488 k-points): 26 s on 4 vCPUs (Intel Xeon).", "r²SCAN single point (4 atoms, 3,456 k-points): 35 s on 4 vCPUs (Intel Xeon).", "Together these used 14 vCPU-minutes."]}}